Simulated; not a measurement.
{"formula": "MgSnTeO6", "space_group": "P321", "property": "Seebeck coefficient against doping and temperature", "of": {"carriers": "electrons"}, "method": {"name": "Boltzmann equation at a constant relaxation time, on r²SCAN's bands with spin–orbit coupling", "program": "The DFT code and BoltzTraP2 26.3.1", "known_error": "In our only tests with gaps over 1 eV in r²SCAN, on three oxides and TiCoSb, whose gaps reach 2.2 eV, it fell short of all 14 measured coefficients, typically by a third."}, "notes": ["BoltzTraP2 interpolated the bands from 51 k-points that symmetry leaves distinct, and misses further points near the edges by about 2 meV.", "Each mass is that of one parabolic band with as many electrons and the same conductivity or Seebeck coefficient.", "The values without an axis are for grains of all orientations side by side.", "While one sign of carrier conducts, the coefficient depends on how the relaxation time changes with energy, and not on its length. The second set of values has scattering in proportion to the density of states, which in doped crystals missed measurements by more, nearly always falling short, and sometimes had the wrong sign.", "The highest power factor is sought among the dopings of 10¹⁷ to 10²¹ per cm³ that give the coefficient the carriers' own sign, and leave the Fermi level within 0.5 eV of the gap.", "Doping only moves the Fermi level in the static crystal's bands, which is crude at 10²¹ per cm³. Phonon drag and polarons are left out, and whether the crystal can be so doped or so heated isn't calculated.", "The remaining notes are on the crystal's structure and ground state.", "The gap in r²SCAN is typically 20 to 30% too narrow, by our tests."], "caution": "Some of these results are doubtful; see the notes after them.", "structure": {"cell": {"a": 8.748, "c": 4.696}, "sites": [["Mg", "3e", 0.3669, 0, 0], ["Sn", "3f", 0.6979, 0, 0.5], ["Te", "1a", 0, 0, 0], ["Te", "2d", "1/3", "2/3", 0.4879], ["O", "6g", 0.0937, 0.2105, 0.2246], ["O", "6g", 0.1227, 0.5845, 0.2639], ["O", "6g", 0.2211, 0.454, 0.7173]], "relaxed_in": "r²SCAN", "starting_structure": "a guess, made by putting other elements into another crystal's structure, and relaxing or resizing it with learned potentials"}, "values": {"net_doping_per_cm3": [1e+18, 1e+19, 1e+20, 1e+21], "seebeck_coefficient_microvolt_per_K": {"300 K": [-354, -169, -48, null], "600 K": [-445, -251, -93, null], "900 K": [-499, -304, -131, null]}, "seebeck_coefficient_with_scattering_by_density_of_states_microvolt_per_K": {"300 K": [-304, -128, -26, null], "600 K": [-393, -203, -56, null], "900 K": [-445, -251, -85, null]}, "seebeck_coefficient_by_axis_microvolt_per_K": {"a": {"300 K": [-354, -169, -48, null], "600 K": [-445, -251, -93, null], "900 K": [-500, -304, -131, null]}, "c": {"300 K": [-354, -169, -48, null], "600 K": [-444, -251, -93, null], "900 K": [-499, -303, -129, null]}}, "conductivity_over_relaxation_time_1e18_per_ohm_m_s": {"300 K": [0.081, 0.8, 7.3, null], "600 K": [0.078, 0.77, 7.1, null], "900 K": [0.075, 0.74, 6.9, null]}, "conductivity_over_relaxation_time_by_axis_1e18_per_ohm_m_s": {"a": {"300 K": [0.086, 0.85, 7.7, null], "600 K": [0.083, 0.82, 7.6, null], "900 K": [0.079, 0.79, 7.4, null]}, "c": {"300 K": [0.072, 0.71, 6.4, null], "600 K": [0.068, 0.68, 6.2, null], "900 K": [0.065, 0.65, 6.0, null]}}, "fermi_level_above_the_conduction_band_bottom_eV": {"300 K": [-0.04, 0.04, 0.22, null], "600 K": [-0.14, -0.01, 0.21, null], "900 K": [-0.26, -0.07, 0.19, null]}, "conductivity_mass_in_electron_masses": {"300 K": [0.35, 0.35, 0.39, null], "600 K": [0.36, 0.36, 0.4, null], "900 K": [0.38, 0.38, 0.41, null]}, "seebeck_mass_in_electron_masses": {"300 K": [0.34, 0.34, 0.35, null], "600 K": [0.34, 0.34, 0.36, null], "900 K": [0.35, 0.35, 0.36, null]}, "highest_power_factor_over_relaxation_time_1e10_W_per_m_K2_s": {"300 K": 2.4, "600 K": 6.5, "900 K": 12}, "doping_at_that_power_factor_per_cm3": {"300 K": 2e+19, "600 K": 5e+19, "900 K": 1e+20}, "seebeck_coefficient_at_that_power_factor_microvolt_per_K": {"300 K": -130, "600 K": -135, "900 K": -133}, "gap_of_these_bands_eV": 2.94}, "ground_state": {"method": "r²SCAN", "program": "dft", "energy_above_hull_meV_per_atom": 0, "magnetic_order": "none"}, "notes_on_the_results": {"notes": ["The bands have a gap of 2.94 eV, against a gap of 2.94 eV without spin–orbit coupling.", "Within 0.3 eV of their bottom, the conduction bands have minima at Γ (one valley).", "A null Seebeck coefficient at one doping is where the Fermi level would lie over 0.5 eV beyond the gap, which wasn't calculated."]}, "run_times": {"this_property": ["r²SCAN+SOC single point with band energies, 3 runs (27 atoms, 36 k-points): from 43 s (bands at 27 k-points) to 62 s (bands at 48 k-points) on 16 vCPUs (Intel Xeon), summing to 2.5 min.", "BoltzTraP2, band interpolation and Boltzmann transport (27 atoms, 38 bands, 51 irreducible k-points): 6 s on 4 vCPUs (AMD EPYC).", "BoltzTraP2, band interpolation and search for valleys (27 atoms, 38 bands, 51 irreducible k-points): 2 s on 4 vCPUs (AMD EPYC).", "Together these used 41 vCPU-minutes."]}}